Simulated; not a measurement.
{"formula": "Ni2RhCu5", "space_group": "C2/m", "property": "orbital make-up of the electronic states", "method": {"name": "r²SCAN, with Löwdin's projections of the states", "program": "our DFT code", "known_error": "In our tests on 61 crystals, our DFT code and VASP agreed within 0.05 eV on a centre and 1 point on a share nine times in ten, but another choice of orbitals often changes a share by 10 to 60% of itself, and typically moves a centre by 0.1 eV, or by 0.3 for an early metal's d and 0.7 for a metal's p."}, "notes": ["Our DFT code projects the states on free atoms' orbitals, made orthogonal by Löwdin's method, and our own script averages over energy, so counts and shares are approximate.", "A shell's centre is the mean energy of the middle 80% of its filled states, over all its element's atoms, and its marks are the means around their 10% and 90% points. Its count includes its share of the bonds, so a formally empty shell has one too.", "Energies are from the Fermi level, and states are counted down to −12 eV. A shell may have gaps between its marks, so its centre is a mean and needn't be a level. Weight in a distant band can pull a mark far out, and the centre too.", "Densities of states are of both spins, and are converged to about 5%, except beside narrow peaks and in dips. Those at the Fermi level are averaged over about 0.1 eV, so beside a steep edge they take in its tail.", "The rest of the states lies in shells that aren't named, such as most elements' outer s, or in no orbital, as between the atoms. Most metals' empty p shells aren't projected on, so their neighbours' counts and shares take in part of that weight."], "caution": "The crystal's structure or ground state is in some doubt; see the notes after the results.", "values": {"filled_shells": {"Ni 3d": {"electrons_per_atom": 8.9, "centre_eV": -1.47, "lower_mark_eV": -3.7, "upper_mark_eV": -0.4}, "Rh 4d": {"electrons_per_atom": 8.5, "centre_eV": -2.63, "lower_mark_eV": -4.9, "upper_mark_eV": -0.4}, "Cu 3d": {"electrons_per_atom": 9.7, "centre_eV": -2.88, "lower_mark_eV": -4.4, "upper_mark_eV": -1.3}}, "states_at_the_fermi_level_per_eV_per_atom": 0.94, "mean_states_per_eV_per_atom_in_ranges_from_the_fermi_level": {"−1.5 to 0 eV": 1.7, "−0.3 to 0 eV": 1.24, "0 to 0.3 eV": 0.62, "0 to 1.5 eV": 0.38}, "shares_at_the_fermi_level_percent": {"Ni 3d": 42, "Rh 4d": 26, "Cu 3d": 18, "the rest": 14}, "states_at_the_fermi_level_per_eV_per_atom_of_its_element": {"Ni 3d": 1.59, "Rh 4d": 1.96, "Cu 3d": 0.27}}, "structure": {"cell": {"a": 8.062, "b": 3.579, "c": 7.137, "beta": 116.27}, "sites": [["Ni", "4i", 0.4998, 0, 0.7485], ["Rh", "2a", 0, 0, 0], ["Cu", "2c", 0, 0, 0.5], ["Cu", "4i", 0.2462, 0, 0.8686], ["Cu", "4i", 0.2539, 0, 0.3806]], "relaxed_in": "r²SCAN", "starting_structure": "a calculated one from the Alexandria database"}, "ground_state": {"method": "r²SCAN", "program": "our DFT code", "energy_above_hull_meV_per_atom": 66, "magnetic_order": "antiferromagnetic", "kind_of_order_is_decided_in_this_method": false}, "notes_on_the_results": {"notes": ["Within 1.5 eV of the Fermi level the density of states, per eV and atom and averaged over about 0.1 eV, is highest (2.12) at −0.75 eV. Within 1.5 eV of the Fermi level it is lowest (0.25) at +1.25 eV.", "The remaining notes are on the crystal's structure and ground state.", "The magnetic order is undecided, since the lowest states are too close to rank with confidence. DFT often gives a metal weak moments that the real one lacks, so this one's may not be real.", "The ground state leaves out spin–orbit coupling, which is strong on Rh, and can change or remove the moments, and with them the order and any gap."]}, "run_times": {"this_property": ["Our DFT code, r²SCAN single point with density of states (16 atoms, 363 k-points, 2,000-point k-mesh for the density of states, spin-polarised): 4.9 min on 16 vCPUs (Intel Xeon)."]}}